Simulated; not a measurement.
{"material": "amorphous SiO₂/largely crystalline HfO₂ with an oxide layer of 75% Mo and 25% Ta", "family": "dipole layers between amorphous silica and largely crystalline hafnia", "design": {"dopant": "Ta", "codopant": "Mo", "share": 75}, "added_cations_1e14_per_cm2": {"Mo": 5.44, "Ta": 1.81}, "method": "Learned potentials made this structure. NEP89 quenched the two films, and PET-MAD relaxed them, and then, with every mass set to 25 u, melted the middle of the stack at 5000 K, held it at 3200 K for 4.5 ps, cooled it to 1400 K in 9 ps and then to 100 K, and relaxed it. r²SCAN at 500 eV (PAW, Γ point, dipole correction) then relaxed it for up to 12 steps, towards 0.12 eV/Å. Atoms tagged 0 stayed where the potentials put them, and those tagged 2 moved as one body. The undoped stacks' and crystalline oxides' values were calculated beforehand in the DFT code, with the same PAW files. A threshold shift is the vacuum step of a blank, which is the same stack with a layer of HfO₂, less this stack's.", "check_against_measurements": "This method missed its check: for six elements, differences between mean shifts were 0.32 V off, where 0.25 was allowed and predicting no change gives 0.44. That supports a large change's direction, and not its size. The other quantities are unchecked. No measured shift was compared for Mo.", "limits": "There is no silicon channel, gate metal or fixed charge, and the layer was put at the interface by hand. The potentials have no explicit long-range electrostatics. PET-MAD's energies favour large dipoles more than r²SCAN's do, so it probably exaggerates differences between layers. The slab's free faces can set its gap. The melt's height is fixed by an assumed volume for each oxide, which the added thickness mostly repeats.", "note": "This is one small glass. Its step scatters from glass to glass by 0.6 to 1.2 V, depending on the layer, so only the mean of many is a prediction. A state's shares are as the DFT code divides it among the atoms, and another division would give other shares.", "zero_of_the_shifts": "The blank only adds HfO₂ to HfO₂, which should shift nothing, yet its vacuum step lies 0.26 ± 0.05 V from that of the stack with no layer, for an unknown cause. So the zero of these shifts is unsure by about that much, and those from the blank were mostly more negative than the measured ones.", "threshold_shift_of_all_cells_V": {"mean": -0.42, "standard_error": 0.08, "cells": 127, "mean_from_the_stack_with_no_layer": -0.156}, "r2SCAN": {"vacuum_step_hafnia_less_silica_eV": 1.279, "slab_gap_eV": 1.455, "highest_filled_state_shares": {"O": 0.95, "Si": 0.0, "Hf": 0.05, "Mo": 0.0, "Ta": 0.0}, "lowest_empty_state_shares": {"O": 0.37, "Si": 0.02, "Hf": 0.0, "Mo": 0.6, "Ta": 0.01}, "threshold_shift_V": -2.23, "largest_force_left_eV_per_angstrom": 0.119, "dopants": {"Mo": {"effective_coordination_number": 4.05, "oxygen_bond_angstrom": 1.79, "share_of_its_oxygens_on_Si": 0.31, "share_of_its_oxygens_on_Hf": 0.35}, "Ta": {"effective_coordination_number": 5.68, "oxygen_bond_angstrom": 1.985, "share_of_its_oxygens_on_Si": 0.23, "share_of_its_oxygens_on_Hf": 0.54}}, "Si_O_Si_bridges": 43, "oxygens_on_one_Si": 10, "O_O_bonds": 0}, "structure_from_the_learned_potentials": {"cell_angstrom": [10.5, 10.5, 31.0], "elements": "O O O O Si O O Si O O O Si O O Si O O Si O O O O O O O O O O Si O Si O Si O O Si O Si O O O O Si O Si O O Si O O Si Si Si O O Si O O O O O Si Si O Si Si O Si Si Si O O O O O O O O O O Hf Hf Hf Hf Hf O Hf O O Hf Hf O O O O O O O O Hf O O O Hf Hf O Hf O O Hf Hf O Hf O O Hf O O O O O O Hf O O Hf Hf Hf O O Hf Hf Hf O Hf O O O O O O O O O Mo Mo O O O O O O O O O O O O O Mo O O Ta Ta Mo O Mo O O O O O O Mo O", "tags": "0100001010110000100011001011011001110111011010101010100011111110001101102121212122212111221212222211221212211112222121111221121121112222111112211111111111111111111111111111111", "positions_angstrom": [[1.927, 1.31, 7.887], [8.073, 8.797, 12.35], [3.949, 4.829, 6.116], [0.362, 1.265, 5.766], [1.901, 1.433, 6.254], [4.692, 8.739, 5.632], [6.252, 6.774, 12.349], [2.369, 4.428, 6.246], [7.92, 4.668, 15.585], [0.579, 6.617, 7.69], [8.826, 6.304, 11.947], [5.213, 5.648, 11.787], [9.398, 4.539, 7.467], [5.057, 4.369, 8.317], [8.849, 8.543, 6.312], [2.846, 0.21, 5.74], [3.168, 0.474, 10.795], [0.757, 1.27, 9.004], [10.086, 7.746, 5.59], [2.122, 8.178, 6.111], [8.595, 0.23, 13.902], [9.955, 4.019, 11.64], [7.41, 8.107, 5.679], [7.438, 3.297, 8.692], [5.282, 2.506, 9.991], [5.612, 6.641, 6.925], [4.583, 8.315, 10.079], [2.021, 8.31, 11.023], [5.364, 5.053, 6.886], [0.637, 5.097, 9.951], [3.512, 3.52, 12.926], [6.166, 9.104, 7.75], [8.04, 3.655, 7.215], [2.171, 3.869, 12.0], [9.025, 5.939, 9.422], [8.849, 7.616, 9.35], [9.86, 1.13, 8.199], [7.333, 0.034, 14.893], [6.234, 9.327, 14.345], [0.923, 2.505, 10.017], [2.357, 2.89, 5.692], [7.452, 7.743, 10.147], [7.599, 7.418, 11.751], [6.804, 4.389, 6.405], [0.952, 3.736, 10.993], [1.598, 4.3, 7.701], [3.98, 8.592, 12.751], [5.981, 8.136, 6.442], [4.256, 8.8, 15.65], [1.528, 5.65, 5.491], [4.832, 9.722, 13.541], [9.491, 1.085, 6.612], [6.041, 3.771, 9.436], [8.904, 10.156, 6.16], [3.611, 9.394, 7.938], [0.962, 7.053, 6.172], [4.61, 4.714, 12.955], [0.068, 9.666, 12.318], [10.087, 8.152, 10.219], [0.808, 10.429, 9.894], [6.126, 4.858, 10.663], [9.285, 9.368, 13.286], [3.572, 7.958, 11.298], [8.875, 8.168, 7.886], [4.966, 9.235, 8.829], [0.256, 5.11, 8.205], [3.829, 6.354, 11.298], [9.584, 5.408, 10.872], [3.306, 9.262, 6.338], [0.661, 9.187, 10.889], [5.49, 0.106, 9.521], [8.444, 2.309, 6.392], [2.581, 6.546, 25.447], [2.652, 0.155, 21.853], [2.577, 1.297, 25.45], [1.577, 2.166, 19.401], [6.079, 8.986, 25.505], [9.741, 5.958, 18.793], [4.326, 1.336, 23.496], [5.787, 8.908, 17.975], [9.579, 5.175, 23.975], [4.329, 2.59, 25.08], [0.83, 7.838, 25.077], [0.866, 6.657, 21.379], [7.828, 7.839, 25.077], [4.032, 1.599, 16.788], [9.543, 7.86, 16.372], [7.693, 5.489, 20.029], [7.828, 1.339, 23.495], [0.829, 2.588, 25.078], [0.882, 1.338, 21.351], [2.58, 8.987, 25.509], [9.51, 0.284, 21.816], [0.83, 4.06, 23.689], [0.825, 1.338, 23.493], [2.579, 3.738, 25.507], [9.578, 6.543, 25.447], [7.826, 6.589, 23.493], [2.628, 5.381, 21.838], [2.725, 9.353, 20.175], [6.077, 6.546, 25.447], [9.579, 3.734, 25.501], [6.088, 7.953, 21.676], [2.581, 10.425, 23.98], [9.38, 9.514, 19.753], [6.079, 1.297, 25.45], [6.079, 5.175, 23.976], [1.216, 8.813, 15.758], [5.445, 6.52, 15.834], [7.88, 6.965, 21.371], [4.381, 1.538, 21.375], [7.828, 9.312, 23.689], [6.079, 10.426, 23.98], [9.58, 8.983, 25.501], [6.08, 3.737, 25.504], [7.851, 1.566, 21.318], [4.327, 6.587, 23.49], [2.689, 6.976, 17.193], [7.67, 0.236, 19.841], [6.107, 2.7, 21.645], [5.993, 5.411, 21.864], [4.329, 4.06, 23.69], [4.328, 7.837, 25.077], [9.776, 7.95, 21.211], [2.115, 4.578, 18.095], [7.829, 2.59, 25.078], [6.023, 9.346, 20.142], [6.011, 4.172, 20.195], [4.329, 9.31, 23.691], [0.304, 6.292, 16.558], [2.757, 4.018, 20.153], [4.315, 6.773, 21.396], [9.58, 10.425, 23.978], [0.833, 9.311, 23.691], [2.579, 5.175, 23.977], [7.828, 4.061, 23.688], [6.094, 0.175, 21.845], [5.386, 3.644, 15.603], [9.511, 5.424, 21.796], [7.733, 8.241, 19.797], [2.572, 2.654, 21.633], [9.579, 1.293, 25.45], [0.828, 6.586, 23.493], [3.155, 3.018, 14.412], [2.698, 8.618, 16.633], [4.569, 2.003, 15.282], [0.835, 10.15, 20.16], [9.54, 8.296, 14.413], [7.733, 9.654, 16.189], [7.792, 3.069, 19.841], [4.331, 2.306, 12.289], [6.415, 1.329, 15.118], [5.588, 10.492, 12.24], [9.841, 2.743, 21.098], [1.545, 7.239, 19.415], [0.825, 4.878, 20.154], [4.335, 8.117, 19.908], [9.93, 8.71, 18.033], [4.304, 5.376, 19.919], [0.376, 2.065, 18.006], [4.342, 0.133, 19.941], [2.476, 7.928, 21.655], [9.284, 4.347, 20.001], [6.186, 8.315, 16.359], [0.997, 5.955, 18.215], [7.673, 7.103, 16.657], [4.747, 1.012, 10.972], [9.779, 0.769, 18.358], [9.889, 3.574, 18.198], [4.422, 2.877, 19.782], [2.614, 9.648, 18.054], [4.061, 0.44, 14.272], [1.055, 1.883, 16.461], [6.434, 5.029, 16.309], [6.342, 4.614, 17.994]]}, "structure_after_r2SCAN": {"cell_angstrom": [10.5, 10.5, 31.0], "elements": "O O O O Si O O Si O O O Si O O Si O O Si O O O O O O O O O O Si O Si O Si O O Si O Si O O O O Si O Si O O Si O O Si Si Si O O Si O O O O O Si Si O Si Si O Si Si Si O O O O O O O O O O Hf Hf Hf Hf Hf O Hf O O Hf Hf O O O O O O O O Hf O O O Hf Hf O Hf O O Hf Hf O Hf O O Hf O O O O O O Hf O O Hf Hf Hf O O Hf Hf Hf O Hf O O O O O O O O O Mo Mo O O O O O O O O O O O O O Mo O O Ta Ta Mo O Mo O O O O O O Mo O", "tags": "0100001010110000100011001011011001110111011010101010100011111110001101102121212122212111221212222211221212211112222121111221121121112222111112211111111111111111111111111111111", "positions_angstrom": [[1.927, 1.31, 7.887], [8.049, 8.799, 12.29], [3.949, 4.829, 6.116], [0.362, 1.265, 5.766], [1.901, 1.433, 6.254], [4.692, 8.739, 5.632], [6.21, 6.769, 12.315], [2.369, 4.428, 6.246], [8.156, 4.332, 15.533], [0.579, 6.617, 7.69], [8.767, 6.283, 11.91], [5.178, 5.623, 11.766], [9.398, 4.539, 7.467], [5.057, 4.369, 8.317], [8.849, 8.543, 6.312], [2.846, 0.21, 5.74], [3.182, 0.337, 10.828], [0.757, 1.27, 9.004], [10.086, 7.746, 5.59], [2.122, 8.178, 6.111], [8.624, 0.138, 13.941], [9.936, 4.012, 11.642], [7.41, 8.107, 5.679], [7.438, 3.297, 8.692], [5.33, 2.434, 10.028], [5.612, 6.641, 6.925], [4.549, 8.254, 10.027], [2.006, 8.292, 10.99], [5.364, 5.053, 6.886], [0.63, 5.062, 9.948], [3.497, 3.489, 12.975], [6.166, 9.104, 7.75], [8.04, 3.655, 7.215], [2.132, 3.845, 12.056], [9.057, 5.934, 9.401], [8.849, 7.607, 9.35], [9.86, 1.13, 8.199], [7.391, -0.11, 14.966], [6.274, 9.234, 14.358], [0.91, 2.492, 10.028], [2.357, 2.89, 5.692], [7.434, 7.715, 10.106], [7.554, 7.416, 11.72], [6.804, 4.389, 6.405], [0.939, 3.712, 11.028], [1.598, 4.3, 7.701], [3.927, 8.548, 12.738], [5.981, 8.136, 6.442], [4.246, 8.617, 15.294], [1.528, 5.65, 5.491], [4.694, 9.543, 13.813], [9.491, 1.085, 6.612], [6.015, 3.715, 9.45], [8.904, 10.156, 6.16], [3.611, 9.394, 7.938], [0.962, 7.053, 6.172], [4.605, 4.671, 12.924], [0.042, 9.678, 12.27], [10.092, 8.14, 10.196], [0.814, 10.409, 9.852], [6.098, 4.846, 10.64], [9.282, 9.304, 13.25], [3.556, 7.937, 11.284], [8.875, 8.168, 7.886], [4.966, 9.235, 8.829], [0.256, 5.11, 8.205], [3.793, 6.324, 11.279], [9.557, 5.389, 10.869], [3.306, 9.262, 6.338], [0.662, 9.18, 10.868], [5.516, 0.053, 9.573], [8.444, 2.309, 6.392], [2.625, 6.13, 25.402], [2.7, -0.244, 21.794], [2.621, 0.881, 25.405], [1.611, 1.792, 19.309], [6.123, 8.571, 25.46], [9.73, 5.551, 18.719], [4.37, 0.921, 23.45], [5.754, 8.549, 17.772], [9.624, 4.759, 23.93], [4.374, 2.174, 25.035], [0.874, 7.423, 25.032], [0.926, 6.27, 21.352], [7.872, 7.424, 25.032], [4.135, 1.73, 16.888], [9.674, 7.671, 16.263], [7.729, 5.088, 19.994], [7.872, 0.923, 23.45], [0.874, 2.173, 25.033], [0.933, 0.939, 21.31], [2.624, 8.571, 25.464], [9.55, -0.136, 21.739], [0.875, 3.645, 23.644], [0.869, 0.922, 23.448], [2.624, 3.322, 25.462], [9.622, 6.128, 25.402], [7.871, 6.173, 23.448], [2.677, 4.985, 21.769], [2.779, 8.966, 20.117], [6.122, 6.13, 25.402], [9.624, 3.319, 25.456], [6.127, 7.556, 21.632], [2.626, 10.009, 23.936], [9.412, 9.141, 19.755], [6.123, 0.881, 25.405], [6.123, 4.76, 23.931], [1.184, 8.559, 15.746], [5.545, 6.283, 15.696], [7.918, 6.562, 21.338], [4.404, 1.146, 21.337], [7.873, 8.896, 23.644], [6.123, 10.01, 23.935], [9.624, 8.568, 25.456], [6.124, 3.321, 25.459], [7.881, 1.159, 21.29], [4.371, 6.171, 23.445], [2.802, 6.729, 16.99], [7.7, -0.151, 19.793], [6.138, 2.299, 21.617], [6.037, 5.01, 21.815], [4.373, 3.644, 23.645], [4.373, 7.422, 25.032], [9.826, 7.538, 21.157], [2.093, 4.286, 18.013], [7.874, 2.174, 25.033], [6.064, 8.952, 20.118], [6.055, 3.762, 20.183], [4.373, 8.894, 23.646], [0.34, 6.053, 16.471], [2.787, 3.646, 20.076], [4.364, 6.372, 21.344], [9.625, 10.009, 23.933], [0.877, 8.896, 23.646], [2.624, 4.759, 23.932], [7.873, 3.646, 23.643], [6.138, -0.23, 21.789], [5.589, 3.583, 15.461], [9.545, 5.02, 21.744], [7.77, 7.851, 19.76], [2.586, 2.268, 21.554], [9.624, 0.877, 25.405], [0.872, 6.17, 23.448], [3.229, 2.997, 14.471], [2.75, 8.356, 16.485], [4.683, 2.014, 15.354], [0.899, 9.758, 20.093], [9.57, 8.133, 14.264], [7.854, 9.364, 16.14], [7.824, 2.664, 19.819], [4.232, 2.263, 12.267], [6.473, 1.155, 15.292], [5.473, 10.425, 12.362], [9.889, 2.342, 21.064], [1.568, 6.903, 19.301], [0.853, 4.531, 20.103], [4.392, 7.722, 19.84], [9.937, 8.318, 18.01], [4.359, 4.985, 19.849], [0.381, 1.685, 17.949], [4.389, -0.254, 19.888], [2.525, 7.534, 21.578], [9.319, 3.942, 19.985], [6.256, 8.024, 16.173], [0.95, 5.637, 18.16], [7.773, 6.777, 16.499], [4.745, 0.916, 11.072], [9.815, 0.372, 18.335], [9.88, 3.174, 18.169], [4.457, 2.494, 19.758], [2.727, 9.309, 17.942], [4.083, 0.438, 14.384], [0.997, 1.504, 16.373], [6.763, 4.923, 16.288], [6.552, 4.321, 17.892]]}, "run_times": ["melt and quench of 2 cells with the learned potential PET-MAD, 64 runs (175 atoms): 2,414 to 6,155 s each on 4 vCPUs (AMD EPYC, Intel Xeon).", "r²SCAN relaxation, 128 runs (175 atoms): 132 to 1,248 s each on 16 vCPUs (AMD EPYC, Intel Xeon).", "HSE06 single point, 4 runs (175 atoms): 655 to 1,782 s each on 16 vCPUs (AMD EPYC, Intel Xeon)."]}